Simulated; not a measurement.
{"formula": "ZnInAlSe4", "space_group": "I-4", "property": "piezoelectric response", "method": {"name": "r²SCAN+rVV10, from the Berry phases and stresses of strained cells, the Born charges and the vibrations at Γ, at 0 K, with the response to a field in r²SCAN", "program": "dft", "known_error": "In our tests of r²SCAN on three crystals like wurtzite, d₃₃ was 2 to 20% from the measured one, and a soft crystal's coefficients, or those whose electrons' and atoms' parts largely cancel, can be much further off."}, "notes": ["The coefficients are the independent ones of one domain, in Voigt's notation, with x along a and y in the plane of a and b. e is for a held strain, and d for a free crystal. Both change sign in the inverted crystal.", "The remaining notes are on the crystal's structure and ground state.", "The gap in r²SCAN+rVV10 is typically 20 to 30% too narrow, by our tests."], "caution": "Some of these results are doubtful; see the notes after them.", "structure": {"cell": {"a": 5.711, "c": 10.931}, "sites": [["Zn", "2a", 0, 0, 0], ["In", "2b", 0, 0, 0.5], ["Al", "2c", 0, 0.5, 0.25], ["Se", "8g", 0.2337, 0.2449, 0.8614]], "relaxed_in": "r²SCAN+rVV10", "starting_structure": "a calculated one, made by putting other elements into a structure from the Materials Project or the Crystallography Open Database and relaxing it with the learned potential PET-OMat"}, "values": {"largest_longitudinal_e_C_per_m2": 0.23, "largest_longitudinal_d_pC_per_N": 3.7, "largest_shear_d_pC_per_N": 8.3, "size_of_hydrostatic_d_pC_per_N": 0.0, "largest_longitudinal_g_mV_m_per_N": 44.8, "largest_thickness_coupling_k2_percent": 0.8, "largest_shear_thickness_coupling_k2_percent": 1.7, "largest_clamped_film_e31f_C_per_m2": 0.23, "largest_harvesting_figure_GPa": 0.66, "e_C_per_m2": {"e14": -0.17, "e15": 0.07, "e31": 0.05, "e36": -0.23}, "d_pC_per_N": {"d14": -5.1, "d15": 2.1, "d31": 1.6, "d36": -7.7}, "elastic_constants_GPa": {"C11": 60.2, "C12": 28.8, "C13": 35.1, "C33": 60.4, "C44": 33.9, "C66": 29.8, "C16": 0.6}}, "ground_state": {"method": "r²SCAN+rVV10", "program": "dft", "energy_above_hull_meV_per_atom": 0, "magnetic_order": "none"}, "notes_on_the_results": {"notes": ["The longitudinal e is largest in size along (x, y, z) = (0.48, 0.66, 0.58), at −0.23 C/m². Of that, +0.58 comes from the electrons with the atoms held, and −0.81 from the atoms' shifts.", "A plate's most nearly longitudinal thickness vibration has a coupling k² of up to 0.8%, with the plate's normal along (x, y, z) = (0.47, 0.69, 0.56). Along it, the static permittivity with the cell held is 9.3, and the stiffness against stretching is 84 GPa. A shear thickness vibration's k² is up to 1.7%, with the normal along (x, y, z) = (−0.12, 0.71, 0.69). Its motion is along (x, y, z) = (0.99, 0.13, 0.09), with an e of 0.21 C/m² in size and a stiffness at zero field of 30.9 GPa. The static permittivity along that normal is 9.3.", "In a film that its substrate holds in the plane, the transverse coefficient e₃₁,f, which is the charge on its faces for a stretch in the plane, is up to 0.23 C/m² in size, with the film's normal along c. With that normal, e₃₁,f is −0.23 C/m² for a stretch along (x, y, z) = (0.63, 0.77, 0.00), against +0.23 for one across that. Of the −0.23, +0.52 comes from the electrons with the atoms held, and −0.75 from the atoms' shifts, to which the vibration at 210 cm⁻¹ (39% Zn, 35% Se and 25% In, by kinetic energy) gives −0.52. The harvesting figure e₃₁,f²/ε is up to 0.66 GPa, with the normal along c, where the film's relative permittivity is 9.2.", "In size, the largest longitudinal d is 3.7 pC/N, along (x, y, z) = (0.45, 0.68, 0.58). The largest voltage coefficient g of a plate with electrodes on its faces, which is d over the free crystal's permittivity, both along its normal, is 44.8 mV m/N, along (x, y, z) = (0.45, 0.68, 0.58). The largest shear coefficient of any cut is 8.3 pC/N in size, with the field along c, and the shear in the plane normal to the field. The crystal isn't polar, so an equal pressure on all sides gives no polarisation.", "The electrons' and the atoms' parts largely cancel, so e and the figures that follow from it are rough."]}, "run_times": {"this_property": ["r²SCAN+rVV10 finite-difference Γ-point phonons with their ground state (7 atoms, 75 k-points): 93 s on 4 vCPUs (Intel Xeon 6975P-C).", "r²SCAN DFPT permittivity and Born charges with their ground state (7 atoms, 75 k-points, 7×7×7 k-mesh for the density and further k-points of its own for the field's response): 2.1 min on 4 vCPUs (Intel Xeon 6975P-C).", "r²SCAN+rVV10 single point with Berry-phase polarisation, 3 runs (7 atoms, 6×6×6 k-mesh): 16 to 24 s each on 4 vCPUs (AMD EPYC), summing to 64 s.", "r²SCAN+rVV10 single point with Berry-phase polarisation, 2 runs (7 atoms, 6×6×6 k-mesh): 12 to 15 s each on 16 vCPUs (AMD EPYC).", "Together these used 26 vCPU-minutes."]}}